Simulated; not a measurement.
{"formula": "In3AlO6", "space_group": "R-3", "property": "electronic permittivity and Born charges", "method": {"name": "HSE06 perturbation theory, with the ions held, on the structure from r²SCAN", "program": "dft", "known_error": "In our tests of HSE06 on 19 crystals without moments, the electronic permittivity was typically 2% from the measured one, and at worst 35% too low."}, "notes": ["The indices and the reflectance, at normal incidence, hold well below the gap and above the vibrations, and the polarisability is by Clausius and Mossotti's relation. A single permittivity is a mean over directions, and the single index and the reflectance follow from the mean electronic permittivity. The principal indices are listed lowest first, and the birefringence is their spread.", "Tensors have x along a and y in the plane of a and b, and a Born tensor is that of the atom at its site's listed position, with a row for each direction of the field. An element's sites are numbered in the structure's order.", "The structure's stability wasn't tested in HSE06.", "The remaining notes are on the crystal's structure and ground state.", "The gap of an oxide of Zn, Cd, In or tetravalent Sn in r²SCAN is often half the real one."], "values": {"electronic_permittivity": 3.8, "refractive_index": 1.95, "principal_refractive_indices": [1.933, 1.956, 1.956], "birefringence": 0.024, "reflectance_below_the_gap": 0.103, "electronic_polarisability_Å3_per_formula_unit": 13.6, "electronic_permittivity_tensor": [[3.83, 0, 0], [0, 3.83, 0], [0, 0, 3.74]], "born_charges_e": [{"site": "In", "mean": 3.29, "tensor": [[3.44, 0.06, 0.05], [0.07, 3.24, 0.14], [0.14, -0.15, 3.18]]}, {"site": "Al1", "mean": 3.13, "tensor": [[2.93, -0.04, 0], [0.04, 2.93, 0], [0, 0, 3.52]]}, {"site": "Al2", "mean": 3.11, "tensor": [[3.38, 0.12, 0], [-0.12, 3.38, 0], [0, 0, 2.58]]}, {"site": "O1", "mean": -2.16, "tensor": [[-2.04, -0.04, 0.03], [-0.01, -2.04, 0.19], [0.01, 0.25, -2.38]]}, {"site": "O2", "mean": -2.17, "tensor": [[-2.32, 0.04, -0.08], [0.04, -2.38, 0.25], [-0.12, 0.14, -1.81]]}]}, "structure": {"cell": {"a": 8.849, "c": 10.463}, "sites": [["In", "18f", 0.0422, 0.2669, 0.2066], ["Al", "3a", 0, 0, 0], ["Al", "3b", 0, 0, 0.5], ["O", "18f", 0.0247, 0.1979, 0.4031], ["O", "18f", 0.0266, 0.1829, 0.8878]], "relaxed_in": "r²SCAN", "starting_structure": "a calculated one from the Alexandria database"}, "ground_state": {"method": "r²SCAN", "program": "dft", "energy_above_hull_meV_per_atom": 25, "magnetic_order": "none"}, "notes_on_the_results": {"notes": ["The field's k-mesh was a little too coarse. So the response is corrected by two thirds of the change that r²SCAN shows from that mesh to a converged one, since HSE06's electronic permittivity changed by about that share in our tests. Uncorrected, its mean is 3.78."]}, "run_times": {"this_property": ["HSE06 single point (20 atoms, 3×3×3 k-mesh): 23 s on 16 vCPUs (AMD EPYC).", "HSE06 DFPT permittivity and Born charges with their ground state (20 atoms, 3×3×3 k-mesh): 5.0 min on 16 vCPUs (AMD EPYC).", "r²SCAN DFPT permittivity and Born charges with their ground state, 2 runs (20 atoms): 21 s (3×3×3 k-mesh) and 1.9 min (81 k-points, 200-point k-mesh for the field's response in a reduced basis) on 16 vCPUs (AMD EPYC).", "Together these used 2.0 vCPU-hours."]}}